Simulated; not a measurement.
{"formula": "C12HNF10", "space_group": "C2", "property": "orbital make-up of the electronic states", "method": {"name": "r²SCAN+rVV10, with Löwdin's projections of the states", "program": "our DFT code", "known_error": "In our tests on 61 crystals, our DFT code and VASP agreed within 0.05 eV on a centre and 1 point on a share nine times in ten, but another choice of orbitals often changes a share by 10 to 60% of itself, and typically moves a centre by 0.1 eV, or by 0.3 for an early metal's d and 0.7 for a metal's p."}, "notes": ["Our DFT code projects the states on free atoms' orbitals, made orthogonal by Löwdin's method, and our own script averages over energy, so counts and shares are approximate.", "A shell's centre is the mean energy of the middle 80% of its filled states, over all its element's atoms, and its marks are the means around their 10% and 90% points. Its count includes its share of the bonds, so a formally empty shell has one too.", "Energies are from the valence-band top, and states are counted down to −12 eV. A shell may have gaps between its marks, so its centre is a mean and needn't be a level. Weight in a distant band can pull a mark far out, and the centre too.", "The shares of the highest filled and the lowest empty state are means over any states that are degenerate with them. Those within 0.3 eV can differ, since a flatter band nearby can outweigh that state.", "The remaining notes are on the crystal's structure and ground state.", "In a crystal of molecules, the gap in r²SCAN+rVV10 was typically 35 to 45% narrower than by G₀W₀ in our tests."], "caution": "Some of these results are doubtful; see the notes after them.", "values": {"filled_shells": {"C 2p": {"electrons_per_atom": 2.2, "centre_eV": -6.25, "lower_mark_eV": -10.5, "upper_mark_eV": -1.0}, "H 1s": {"electrons_per_atom": 0.4, "centre_eV": -8.42, "lower_mark_eV": -10.8, "upper_mark_eV": -5.1}, "N 2p": {"electrons_per_atom": 3.5, "centre_eV": -6.02, "lower_mark_eV": -10.1, "upper_mark_eV": -0.4}, "F 2p": {"electrons_per_atom": 5.2, "centre_eV": -6.72, "lower_mark_eV": -9.7, "upper_mark_eV": -4.0}}, "shares_within_0.3_eV_of_the_valence_band_top_percent": {"C 2p": 58, "N 2p": 27, "F 2p": 13, "the rest": 2}, "shares_within_0.3_eV_of_the_conduction_band_bottom_percent": {"C 2p": 33, "F 2p": 15, "H 1s": 4, "the rest": 48}, "shares_of_the_highest_filled_state_percent": {"C 2p": 59, "N 2p": 26, "F 2p": 13, "the rest": 2}, "shares_of_the_lowest_empty_state_percent": {"C 2p": 32, "F 2p": 15, "H 1s": 4, "the rest": 49}}, "structure": {"cell": {"a": 20.983, "b": 5.926, "c": 4.289, "beta": 103.38}, "sites": [["C", "4c", 0.0566, 0, 0.9597], ["C", "4c", 0.0793, 0.793, 0.0967], ["C", "4c", 0.0957, 0.1087, 0.7832], ["C", "4c", 0.1369, 0.6973, 0.0534], ["C", "4c", 0.1538, 0.0169, 0.7413], ["C", "4c", 0.1743, 0.8082, 0.8739], ["H", "2a", 0, 0.2748, 0], ["N", "2a", 0, 0.1044, 0], ["F", "4c", 0.0458, 0.683, 0.2804], ["F", "4c", 0.076, 0.3087, 0.6497], ["F", "4c", 0.1567, 0.5001, 0.1899], ["F", "4c", 0.1889, 0.1249, 0.5671], ["F", "4c", 0.2289, 0.7152, 0.8261]], "relaxed_in": "r²SCAN+rVV10", "starting_structure": "a measured one from the Crystallography Open Database"}, "ground_state": {"method": "r²SCAN+rVV10", "program": "our DFT code", "energy_above_hull_meV_per_atom": 331, "magnetic_order": "none"}, "notes_on_the_results": {"notes": ["What a shell has below the lowest energy that is counted, as in the 2s bands of N, O and F, is left out, so its count can be short. That limit may run through a band here, so the marks and centres of C 2p, H 1s and N 2p may depend on it.", "The rest of the states lies in shells that aren't named, such as most elements' outer s, or in no orbital, as between the atoms. At the conduction-band bottom it is so large that the named shells are a poor description.", "The remaining notes are on the crystal's structure and ground state.", "Its volume ends 6% smaller than in the measured structure from which it began. The calculation leaves out thermal and zero-point expansion."]}, "run_times": {"this_property": ["Our DFT code, r²SCAN+rVV10 single point with density of states (24 atoms, 150 k-points, 1,300-point k-mesh for the density of states): 73 s on 16 vCPUs (AMD EPYC)."]}}